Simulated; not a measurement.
{"formula": "Sr2CaMg2", "space_group": "P4/mbm", "property": "orbital make-up of the electronic states", "method": {"name": "r²SCAN, with Löwdin's projections of the states", "program": "our DFT code", "known_error": "In our tests on 61 crystals, our DFT code and VASP agreed within 0.05 eV on a centre and 1 point on a share nine times in ten, but another choice of orbitals often changes a share by 10 to 60% of itself, and typically moves a centre by 0.1 eV, or by 0.3 for an early metal's d and 0.7 for a metal's p."}, "notes": ["Our DFT code projects the states on free atoms' orbitals, made orthogonal by Löwdin's method, and our own script averages over energy, so counts and shares are approximate.", "Densities of states are of both spins, and are converged to about 5%, except beside narrow peaks and in dips. Those at the Fermi level are averaged over about 0.1 eV, so beside a steep edge they take in its tail.", "The rest of the states lies in shells that aren't named, such as most elements' outer s, or in no orbital, as between the atoms. Most metals' empty p shells aren't projected on, so their neighbours' counts and shares take in part of that weight.", "The empty d shells of Sr and Ca are projected on for the shares, and not for the counts.", "The d shells of Sr and Ca are wide enough to take in part of the neighbours' states, so their weight at the Fermi level can be too high."], "structure": {"cell": {"a": 9.056, "c": 4.937}, "sites": [["Sr", "4g", 0.1716, 0.6716, 0], ["Ca", "2b", 0, 0, 0.5], ["Mg", "4h", 0.3776, 0.8776, 0.5]], "relaxed_in": "r²SCAN", "starting_structure": "a calculated one from the Alexandria database"}, "values": {"states_at_the_fermi_level_per_eV_per_atom": 0.98, "mean_states_per_eV_per_atom_in_ranges_from_the_fermi_level": {"−1.5 to 0 eV": 0.64, "−0.3 to 0 eV": 0.76, "0 to 0.3 eV": 1.23, "0 to 1.5 eV": 1.14}, "shares_at_the_fermi_level_percent": {"Sr 4d": 48, "Ca 3d": 13, "the rest": 39}, "states_at_the_fermi_level_per_eV_per_atom_of_its_element": {"Sr 4d": 1.17, "Ca 3d": 0.64}}, "ground_state": {"method": "r²SCAN", "program": "our DFT code", "energy_above_hull_meV_per_atom": 71, "magnetic_order": "none"}, "notes_on_the_results": {"notes": ["This analysis names no shell of its elements.", "Within 1.5 eV of the Fermi level the density of states, per eV and atom and averaged over about 0.1 eV, is highest (1.34) at +0.30 eV. Within 1.5 eV of the Fermi level it is lowest (0.44) at −1.20 eV."]}, "run_times": {"this_property": ["Our DFT code, r²SCAN single point with density of states (10 atoms, 112 k-points, 832-point k-mesh for the density of states): 22 s on 16 vCPUs (Intel Xeon)."]}}